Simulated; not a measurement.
{"formula": "PbV2(P2O7)2", "space_group": "P-1", "property": "magnetic ordering temperature, exchange couplings and magnons", "method": {"name": "r²SCAN+U (U = 1 eV on V) fit to collinear orders' energies, with a classical Monte Carlo", "program": "The DFT code and UppASD 6.0.2", "known_error": "On oxides and fluorides with a U it was mostly too low, and came within a quarter of the measured ordering temperature for 7 of 9 in our first test but only 1 of 11 in a second, where it gave 0.1 to 2 times the measured one, and it was far too high for a ferromagnetic iodide."}, "notes": ["These values belong to the calculated collinear order, which may well not be the real one, and another order would have others.", "The couplings are from the energies of collinear orders, with the relaxed crystal held. 26 runs were made, in cells of up to 42 atoms. The k-meshes have 20 to 45 points.", "The model leaves out anisotropy, which can hold a collinear order against a small gain.", "The Curie–Weiss temperature is much rougher than an ordering temperature, and can have the wrong sign where couplings compete.", "A coupling's neighbours are the number of such pairs that an atom of its first site has, on average.", "With the same couplings, quantum spins S would have mean-field and Curie–Weiss temperatures (S + 1)/S times as large as these classical ones.", "With a U the couplings and magnons may still be too strong. Classical spins order too low, which can hide that in the temperature.", "An element's sites are numbered as they come in the structure.", "The values leave out spin–orbit coupling.", "The remaining notes are on the crystal's structure and ground state.", "In our tests on oxides, the gap in r²SCAN with a U missed measured ones by 0.5 eV on average, and was about as often too wide as too narrow.", "r²SCAN+U can choose the wrong magnetic order, or give one to a crystal that really has none."], "caution": "Some of these results are doubtful; see the notes after them.", "structure": {"cell": {"a": 4.821, "b": 7.137, "c": 7.925, "alpha": 89.37, "beta": 87.33, "gamma": 73.77}, "sites": [["Pb", "1a", 0, 0, 0], ["V", "1b", 0, 0, 0.5], ["V", "1e", 0.5, 0.5, 0], ["P", "2i", 0.0248, 0.3864, 0.2498], ["P", "2i", 0.3831, 0.2259, 0.7048], ["O", "2i", 0.0835, 0.2063, 0.3565], ["O", "2i", 0.1262, 0.6474, 0.9104], ["O", "2i", 0.1804, 0.0945, 0.7082], ["O", "2i", 0.2, 0.4411, 0.6496], ["O", "2i", 0.2948, 0.4473, 0.2063], ["O", "2i", 0.3781, 0.8285, 0.4288], ["O", "2i", 0.4811, 0.2395, 0.8856]], "relaxed_in": "r²SCAN+U (U = 1 eV on V)", "starting_structure": "a measured one from the Crystallography Open Database"}, "values": {"curie_temperature_K": null, "mean_field_temperature_K": null, "curie_weiss_temperature_K": 7.9, "model_keeps_the_order": false, "magnon_bandwidth_meV": null, "mean_spins_with_what_they_induce_μB": {"V1": 2.0, "V2": 2.0}, "chief_couplings": [{"pair": "V1–V1", "distance_Å": 4.82, "neighbours": 2, "J_meV": 0.35}, {"pair": "V1–V1", "distance_Å": 7.14, "neighbours": 2, "J_meV": 0.01}, {"pair": "V1–V1", "distance_Å": 7.41, "neighbours": 2, "J_meV": 0.01}, {"pair": "V1–V1", "distance_Å": 7.93, "neighbours": 2, "J_meV": -0.01}, {"pair": "V1–V1", "distance_Å": 9.08, "neighbours": 2, "J_meV": 0.01}, {"pair": "V2–V2", "distance_Å": 4.82, "neighbours": 2, "J_meV": 0.2}, {"pair": "V2–V2", "distance_Å": 7.14, "neighbours": 2, "J_meV": 0.01}, {"pair": "V2–V2", "distance_Å": 7.41, "neighbours": 2, "J_meV": -0.04}, {"pair": "V1–V2", "distance_Å": 5.37, "neighbours": 2, "J_meV": -0.16}, {"pair": "V1–V2", "distance_Å": 5.48, "neighbours": 2, "J_meV": 0.63}, {"pair": "V1–V2", "distance_Å": 6.15, "neighbours": 2, "J_meV": 0.25}, {"pair": "V1–V2", "distance_Å": 6.34, "neighbours": 2, "J_meV": 0.04}]}, "ground_state": {"method": "r²SCAN+U", "program": "dft", "energy_above_hull_meV_per_atom": 0, "magnetic_order": "ferromagnetic", "kind_of_order_is_decided_in_this_method": false}, "notes_on_the_results": {"notes": ["They are fitted to E = −Σ J e·e over pairs of unit vectors, so a positive J favours parallel spins. There are 14 couplings, out to 9.1 Å, which take in those of longer bonds. Of the couplings, 2 are too small to tell from none, and taken as none. The fit has no separate term for 2 bonds within that reach. The fit misses the energies by 0.00 meV per spin, where those energies span 2.1 meV per spin. One of the orders lies 0.25 meV per spin below the calculated order.", "All of one atom's couplings add up to: V1 +2.25, V2 +1.86 meV.", "Cooled in UppASD, the model ends in another collinear order, 0.25 meV per spin below this order. That gain is 19.7% of the cooled state's energy. In that state the V1–V2 pairs at 5.37 Å that are parallel in this order have a mean cosine of −1.00, and the V1–V2 pairs at 6.34 Å that are parallel in this order have a mean cosine of −1.00.", "In a classical Monte Carlo (UppASD) the cooled state orders at 6.6 K, against 9.9 K in mean field. Since that state isn't the collinear order that was calculated, neither of its temperatures is given as a value.", "The remaining notes are on the crystal's structure and ground state.", "The magnetic order is undecided, since the lowest states are too close to rank with confidence.", "The gap depends on the order: in r²SCAN+U and on the same k-points, another state, with opposed spins and no net moment, has a gap that is 0.12 eV wider."]}, "run_times": {"this_property": ["r²SCAN+U single point, 26 runs (spin-polarised): from 15 s (21 atoms, 45 k-points) to 47 s (42 atoms, 36 k-points) on 16 vCPUs (AMD EPYC), summing to 12 min.", "UppASD, classical Heisenberg Monte Carlo temperature scan with the model's ground state (2 spins and 16 couplings per cell, supercells of some thousands of spins): 19 s on 16 vCPUs (Intel Xeon).", "Together these used 3.4 vCPU-hours."]}}